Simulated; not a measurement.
{"formula": "CaPdPt", "space_group": "Imma", "property": "relaxed structure and formation energy", "method": {"name": "r²SCAN", "program": "our DFT code", "known_error": "On alloys and other crystals with few anions or none in our tests, it missed measured formation enthalpies by 0.05 eV per atom and volumes by 1.5% on average. Its competing phases and elements may have used one too. Put on one zero, their energies agreed within 0.13 meV per atom in nine of ten, but about one magnetic run in fifty ended in another state."}, "notes": ["A learned potential took the relaxation's first steps, and DFT finished it. No distortion of lower symmetry was looked for, except any that an order of spins or orbitals brings, so the crystal may be unstable against one.", "The values with spin–orbit coupling rest on a further run, with no atom moved. All the others leave it out. In our tests on six compounds, our DFT code and VASP differed by 0.01 eV per atom on average in the coupling's effect on the formation energy.", "The hull is built from a list of measured and predicted phases of these elements, in the same method. Most of those were relaxed by a learned potential and then loosely by DFT, which in a few left the potential's cell as it was.", "In our tests the cohesive energies of 22 transition metals missed by 0.4 eV per atom on average, and a compound carries its elements' errors in proportion.", "The states at the Fermi level are averaged over about 0.1 eV.", "The formation energy is relative to fcc Ca, fcc Pd (ferromagnetic in r²SCAN, unlike the real metal; the moments lower that metal by about 10 meV per Pd atom) and fcc Pt.", "Our list of phases has no other structure of this formula, so none was compared."], "structure": {"cell": {"a": 5.403, "b": 5.415, "c": 7.668}, "sites": [["Ca", "4e", 0, 0.25, 0.6235], ["Pd", "4a", 0, 0, 0], ["Pt", "4c", 0.25, 0.25, 0.25]], "relaxed_in": "r²SCAN", "before_relaxation": {"source": "a calculated one from the Open Quantum Materials Database", "space_group": "Imma", "cell": {"a": 5.441, "b": 5.459, "c": 7.726}, "sites": [["Ca", "4e", 0, 0.25, 0.6233], ["Pd", "4a", 0, 0, 0], ["Pt", "4c", 0.25, 0.25, 0.25]]}}, "values": {"formation_energy_eV_per_atom": -0.879, "energy_above_hull_meV_per_atom": 0, "cohesive_energy_eV_per_atom": 4.83, "band_gap_eV": 0.0, "states_at_fermi_level_per_eV_per_atom": 0.62, "unenhanced_sommerfeld_coefficient_mJ_per_K2_per_mol_of_atoms": 1.46, "density_g_per_cm3": 10.11, "volume_Å3_per_atom": 18.69, "magnetic_order": "none", "formation_energy_with_spin_orbit_eV_per_atom": -0.862, "band_gap_with_spin_orbit_eV": 0.0, "states_at_fermi_level_with_spin_orbit_per_eV_per_atom": 0.64, "dimensions_of_bonding": 3, "is_polar": false, "nearest_neighbours_Å": {"Pt–Pt": 2.7, "Pd–Pd": 2.71, "Ca–Pt": 3.17}, "neighbours": {"Ca": "6 Pt (2 at 3.17 and 4 at 3.18 Å), 6 Pd (4 at 3.17 and 2 at 3.19 Å) and 4 Ca (2 at 3.30 and 2 at 3.33 Å)", "Pd": "2 Pd at 2.71 Å, 4 Pt at 2.71 Å and 6 Ca (4 at 3.17 and 2 at 3.19 Å) [icosahedron]", "Pt": "2 Pt at 2.70 Å, 4 Pd at 2.71 Å and 6 Ca (2 at 3.17 and 4 at 3.18 Å) [icosahedron]"}, "lowest_mixture_of_other_formulas": [{"formula": "Ca2PdPt3", "space_group": "R-3m", "share_of_atoms": 0.5, "formation_energy_eV_per_atom": -0.953, "structure_is_by_analogy": true}, {"formula": "Ca2Pd3Pt", "space_group": "R-3m", "share_of_atoms": 0.5, "formation_energy_eV_per_atom": -0.798, "structure_is_by_analogy": true}], "energy_above_that_mixture_meV_per_atom": -3}, "notes_on_the_results": {"notes": ["The relaxed crystal is itself among the listed phases, one from OQMD.", "No lower state came from starting with parallel or opposed spins."]}, "run_times": {"relaxation_and_ground_state": ["The learned potential PET-MAD, first guess at the structure, which DFT may not use (6 atoms): 16 s on 4 vCPUs (AMD EPYC).", "Our DFT code, r²SCAN single point, 11 runs: from 8 s (6 atoms, 384 k-points, light settings) to 25 s (12 atoms, 150 k-points, spin-polarised, light settings) on 4 vCPUs (AMD EPYC), summing to 2.7 min.", "Our DFT code, r²SCAN single point, 2 runs (12 atoms, spin-polarised, light settings): 11 s (160 k-points) and 18 s (192 k-points) on 16 vCPUs (AMD EPYC).", "Our DFT code, r²SCAN relaxation (6 atoms, 7×7×7 k-mesh, 5 steps): 19 s on 4 vCPUs (AMD EPYC).", "Our DFT code, r²SCAN relaxation (6 atoms, 9×9×9 k-mesh, 4 steps): 7 s on 16 vCPUs (Intel Xeon).", "Our DFT code, r²SCAN single point with band energies (6 atoms, 400 k-points, bands at 280 k-points): 14 s on 16 vCPUs (AMD EPYC).", "Our DFT code, r²SCAN single point with density of states (6 atoms, 6×6×6 k-mesh, 12×12×12 k-mesh for the density of states): 21 s on 4 vCPUs (AMD EPYC).", "Our DFT code, r²SCAN+SOC single point with density of states (6 atoms, 6×6×6 k-mesh, 12×12×12 k-mesh for the density of states): 23 s on 16 vCPUs (AMD EPYC).", "Together these used 34 vCPU-minutes."]}}